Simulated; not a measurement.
{"formula": "CuIn5Te8", "space_group": "P-42m", "property": "lattice thermal conductivity", "of": {"temperature_K": 600}, "method": {"name": "the phonons' Boltzmann equation with three-phonon, four-phonon and isotope scattering, and wave-like tunnelling between branches, on forces from r²SCAN+rVV10", "program": "The DFT code, phono3py 4.13 and FourPhonon 1.3, with our own scripts for the force constants", "known_error": "In our test of r²SCAN near 300 K on 7 crystals with such strongly damped phonons, it was typically a factor of 1.4 from the measured value, and mostly too low."}, "notes": ["The crystal is taken as perfectly ordered, and any mixing of its elements on one kind of site, as in a solid solution, would usually lower the conductivity, and greatly if their masses differ widely.", "The conductivity is a mean over directions, for the perfect lattice as it is at 0 K, whether or not that survives to this temperature.", "The force constants were fitted to the forces in 100 randomly displaced supercells, with Born charges found by perturbation theory with r²SCAN.", "The strongest bonds set the cubic forces' share, which says little of a loosely held atom.", "The carriers' medians are weighted by the heat that each mode carries, and that of the free path needn't be the product of the other two. These medians follow whichever modes still carry the heat, so more scattering can raise them.", "Branches are counted from the lowest at each wavevector.", "The phonons' mesh has 605 wavevectors, and a listed mode's share of the heat is that of all its equivalent wavevectors together. The modes nearest Γ also stand for the longer waves that the mesh misses, so their shares, and those of the lowest frequencies, depend on the mesh. The four-phonon rates are sampled at random, so the lifetime and share of a mode that is scattered mostly that way can be far off.", "Tunnelling between branches is in the conductivity, and is left out of the shares of the heat and of the medians.", "An element's sites are numbered in the order in which the structure lists them.", "Wavevectors q are in the reciprocal axes of the conventional cell.", "The values leave out spin–orbit coupling.", "The remaining notes are on the crystal's structure and ground state.", "r²SCAN+rVV10 puts Cu's and Ag's filled d levels too high, so such a compound's gap is typically 0.6 to 1.1 eV too narrow, and can close.", "With spin–orbit coupling a gap in r²SCAN+rVV10 is usually too narrow, so it needn't be nearer the real one than the gap without."], "caution": "Some of these results are doubtful; see the notes after them.", "structure": {"cell": {"a": 6.21, "c": 12.395}, "sites": [["Cu", "1a", 0, 0, 0], ["In", "1b", 0.5, 0.5, 0.5], ["In", "4m", 0, 0.5, 0.2382], ["Te", "4n", 0.2244, 0.2244, 0.3845], ["Te", "4n", 0.258, 0.258, 0.8984]], "relaxed_in": "r²SCAN+rVV10", "starting_structure": "a guess, made by putting other elements into another crystal's structure, and relaxing or resizing it with learned potentials"}, "values": {"conductivity_W_per_m_K": 1.1, "conductivity_by_axis_W_per_m_K": {"a": 1.1, "b": 1.1, "c": 0.99}, "isotopically_pure_conductivity_W_per_m_K": 1.1, "conductivity_in_100_nm_grains_W_per_m_K": 0.83, "conductivity_by_axis_within_one_100_nm_grain_W_per_m_K": {"a": 0.89, "b": 0.89, "c": 0.71}, "frequency_below_which_heat_is_carried_in_100_nm_grains_cm-1": {"50%": 30, "90%": 56}, "percent_of_heat_by_the_lowest_three_branches_in_100_nm_grains": 58, "lattice_thermal_diffusivity_mm2_per_s": 0.92, "isochoric_heat_capacity_MJ_per_m3_K": 1.2, "heat_carriers": {"median_free_path_nm": 23, "median_speed_km_per_s": 1.4, "median_lifetime_ps": 14, "percent_of_heat_capacity_that_carries_half_the_heat": 1.0}, "frequency_below_which_heat_is_carried_cm-1": {"50%": 25, "90%": 52}, "percent_of_heat_by_frequency_cm-1": {"0 to 10": 13, "10 to 20": 25, "20 to 30": 25, "30 to 40": 17, "40 to 50": 9, "50 to 60": 7, "60 to 70": 2, "over 70": 4}, "percent_of_heat_by_branch": {"1": 26, "2": 21, "3": 20, "4": 7, "5": 5, "6": 3, "7 to 42": 19}, "modes_that_carry_the_most_heat": [{"branch": 3, "at": "q = (1/11, 0, 0)", "equivalent_wavevectors": 4, "frequency_cm-1": 13, "speed_km_per_s": 2.7, "lifetime_ps": 56, "percent_of_heat": 4.0}, {"branch": 3, "at": "q = (1/11, 0, 1/5)", "equivalent_wavevectors": 8, "frequency_cm-1": 22, "speed_km_per_s": 2.8, "lifetime_ps": 21, "percent_of_heat": 3.2}, {"branch": 1, "at": "q = (1/11, 0, 0)", "equivalent_wavevectors": 4, "frequency_cm-1": 9, "speed_km_per_s": 1.9, "lifetime_ps": 83, "percent_of_heat": 3.0}, {"branch": 1, "at": "q = (1/11, 0, 1/5)", "equivalent_wavevectors": 8, "frequency_cm-1": 9, "speed_km_per_s": 1.3, "lifetime_ps": 97, "percent_of_heat": 2.9}, {"branch": 2, "at": "q = (1/11, 0, 0)", "equivalent_wavevectors": 4, "frequency_cm-1": 10, "speed_km_per_s": 1.9, "lifetime_ps": 71, "percent_of_heat": 2.6}, {"branch": 2, "at": "q = (1/11, 0, 1/5)", "equivalent_wavevectors": 8, "frequency_cm-1": 15, "speed_km_per_s": 1.9, "lifetime_ps": 31, "percent_of_heat": 2.2}, {"branch": 3, "at": "q = (0, 0, 1/5)", "equivalent_wavevectors": 2, "frequency_cm-1": 15, "speed_km_per_s": 2.7, "lifetime_ps": 52, "percent_of_heat": 2.2}, {"branch": 3, "at": "q = (1/11, 1/11, 0)", "equivalent_wavevectors": 4, "frequency_cm-1": 21, "speed_km_per_s": 2.8, "lifetime_ps": 24, "percent_of_heat": 1.7}], "heat_capacity_weighted_anharmonic_linewidth_percent_of_frequency": 5.0, "that_linewidth_without_four_phonon_scattering_percent": 2.1, "cubic_forces_at_classical_thermal_displacements_percent_of_harmonic": 29, "four_phonon_percent_of_heat_carrying_phonons_scattering": 22, "tunnelling_percent_of_conductivity": 11}, "ground_state": {"method": "r²SCAN+rVV10", "program": "dft", "energy_above_hull_meV_per_atom": 7, "magnetic_order": "none"}, "notes_on_the_results": {"notes": ["The conductivity would be 30% higher without four-phonon scattering, and 1% lower in the relaxation-time approximation.", "Our own correction for the longest sound waves, which phono3py's mesh samples poorly, gives 11% of the conductivity.", "The grains' walls are taken to scatter every phonon. The conductivity in grains includes 0.12 W/(m K) of tunnelling, which was calculated again with the walls' scattering added to the modes' widths. The values by axis within one grain include tunnelling.", "Tunnelling isn't calculated again for the mean values without four-phonon scattering and with one isotope of each element, but is held at 0.12 W/(m K).", "By the fitted force constants, the lowest optical mode at Γ is 34 cm⁻¹, moving the atoms mostly perpendicular to c, with 56% of its kinetic energy on Te (35% on Te2 and 22% on Te1), 33% on In (30% on In2) and 11% on Cu; and the lowest mode of the waves that double the cell, at Z, is 23 cm⁻¹, moving the atoms mostly perpendicular to c, with 58% of its kinetic energy on Te (38% on Te1 and 19% on Te2) and 41% on In (27% on In2 and 14% on In1). Under 40 cm⁻¹ the fit can be off by tens of cm⁻¹, and can hide a weak instability. A mode can be low because its atoms are heavy, so these shares needn't show which atom is held most loosely.", "At 600 K its phonons are strongly damped. Heat then also shifts their frequencies, which is left out, and can change the value by a third or more.", "A separate calculation of its harmonic spectrum, by frozen waves, found no imaginary mode at its own wavevectors.", "The remaining notes are on the crystal's structure and ground state.", "The crystal lies 7 meV per atom above another structure of this formula, one from the Materials Project in space group C2."]}, "run_times": {"this_property": ["Drawing of randomly displaced supercells: 1 s on 4 vCPUs (Intel Xeon).", "r²SCAN+rVV10 single point, 104 runs: from 16 s (56 atoms, 3 k-points) to 1.7 min (70 atoms, 2×2×2 k-mesh) on 16 vCPUs (Intel Xeon), summing to 70 min.", "r²SCAN DFPT permittivity and Born charges with their ground state (14 atoms, 72 k-points, further k-points of its own for the field's response): 3.2 min on 16 vCPUs (Intel Xeon).", "phono3py and FourPhonon, phonon Boltzmann transport with three-phonon scattering and randomly sampled four-phonon processes, after a fit of force constants to given forces (14 atoms, 605 three-phonon q-points): 2.8 min on 16 vCPUs (AMD EPYC).", "Together these used 20 vCPU-hours."]}}